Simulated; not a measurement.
{"formula": "La3Hf2O4N3", "space_group": "Imm2", "property": "orbital make-up of the electronic states", "method": {"name": "r²SCAN, with Löwdin's projections of the states", "program": "our DFT code", "known_error": "In our tests on 61 crystals, our DFT code and VASP agreed within 0.05 eV on a centre and 1 point on a share nine times in ten, but another choice of orbitals often changes a share by 10 to 60% of itself, and typically moves a centre by 0.1 eV, or by 0.3 for an early metal's d and 0.7 for a metal's p."}, "notes": ["Our DFT code projects the states on free atoms' orbitals, made orthogonal by Löwdin's method, and our own script averages over energy, so counts and shares are approximate.", "A shell's centre is the mean energy of the middle 80% of its filled states, over all its element's atoms, and its marks are the means around their 10% and 90% points. Its count includes its share of the bonds, so a formally empty shell has one too.", "What a shell has below the lowest energy that is counted, as in the 2s bands of N, O and F, is left out, so its count can be short.", "Energies are from the valence-band top, and states are counted down to −12 eV. A shell may have gaps between its marks, so its centre is a mean and needn't be a level. Weight in a distant band can pull a mark far out, and the centre too.", "The shares of the highest filled and the lowest empty state are means over any states that are degenerate with them. Those within 0.3 eV can differ, since a flatter band nearby can outweigh that state.", "The rest of the states lies in shells that aren't named, such as most elements' outer s, or in no orbital, as between the atoms. Most metals' empty p shells aren't projected on, so their neighbours' counts and shares take in part of that weight.", "The d shell of La is wide enough to take in part of the neighbours' states, so its weight in the filled states can be too high.", "The f shell of La is empty in the free atom, so its count is mixed in from other states, and its weight in the filled states depends much on the projection.", "r²SCAN puts the empty f levels of La too low, so their share of the lowest empty states can be too high.", "These states are calculated without spin–orbit coupling, which would split Hf 5d.", "The remaining notes are on the crystal's structure and ground state.", "The gap in r²SCAN is typically 20 to 30% too narrow, by our tests."], "values": {"filled_shells": {"La 5d": {"electrons_per_atom": 1.3, "centre_eV": -2.79, "lower_mark_eV": -4.5, "upper_mark_eV": -1.1}, "La 4f": {"electrons_per_atom": 0.2, "centre_eV": -1.94, "lower_mark_eV": -3.9, "upper_mark_eV": -0.6}, "Hf 5d": {"electrons_per_atom": 1.8, "centre_eV": -3.31, "lower_mark_eV": -5.0, "upper_mark_eV": -1.4}, "O 2p": {"electrons_per_atom": 4.8, "centre_eV": -3.3, "lower_mark_eV": -4.9, "upper_mark_eV": -1.6}, "N 2p": {"electrons_per_atom": 4.1, "centre_eV": -1.76, "lower_mark_eV": -3.6, "upper_mark_eV": -0.5}}, "shares_within_0.3_eV_of_the_valence_band_top_percent": {"N 2p": 75, "O 2p": 10, "Hf 5d": 5, "La 4f": 3, "La 5d": 2, "the rest": 5}, "shares_within_0.3_eV_of_the_conduction_band_bottom_percent": {"Hf 5d": 44, "La 5d": 36, "La 4f": 12, "N 2p": 3, "O 2p": 3, "the rest": 2}, "shares_of_the_highest_filled_state_percent": {"N 2p": 75, "O 2p": 10, "Hf 5d": 8, "La 4f": 2, "La 5d": 1, "the rest": 4}, "shares_of_the_lowest_empty_state_percent": {"Hf 5d": 54, "La 5d": 31, "La 4f": 8, "N 2p": 4, "O 2p": 2, "the rest": 1}}, "structure": {"cell": {"a": 4.254, "b": 20.898, "c": 4.086}, "sites": [["La", "2a", 0, 0, 0], ["La", "4d", 0, 0.1832, 0.1291], ["Hf", "4d", 0, 0.4004, 0.1183], ["O", "4d", 0, 0.2928, 0.1237], ["O", "4d", 0, 0.3851, 0.6286], ["N", "2b", 0, 0.5, 0.1859], ["N", "4d", 0, 0.1034, 0.6531]], "relaxed_in": "r²SCAN", "starting_structure": "a calculated one from the Alexandria database"}, "ground_state": {"method": "r²SCAN", "program": "our DFT code", "energy_above_hull_meV_per_atom": 80, "magnetic_order": "none"}, "run_times": {"this_property": ["Our DFT code, r²SCAN single point with density of states (12 atoms, 6×6×6 k-mesh, 14×14×14 k-mesh for the density of states): 90 s on 16 vCPUs (AMD EPYC)."]}}